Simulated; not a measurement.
{"series": "Capture at the (+3/+2) level of F_O in crystalline InGaZnO₄, with Ga and Zn ordered in rows, alone and with a neighbouring defect", "what_changes": "the neighbour", "about": "These values are gathered from the members' own records, and the series may have further members that aren't given here. A pair of members is compared in the methods that have both. The methods disagree on it if two put it in opposite orders, each by more than any stated margin, and it's otherwise too close to tell if one is within that margin. Signs are counted likewise. A percentage is null where the mean size is within the margin. Agreement between methods doesn't show that they're right.", "quantities": [{"quantity": "the level above the valence band, in eV", "methods_and_checks": ["DFT, in supercells of 120 to 224 sites, with the screened hybrid HSE06, r²SCAN with 1/ε∞ of exact exchange (DD-r²SCAN), the middle-range hybrid HISS and plain r²SCAN. Each has its own band edges and its own curves, along the line between the two charges' minima. A small v is a vacancy. HSE06's levels passed their lab check, missing 55 measured ones, mostly in Si, Ge and GaN, by 0.13 eV on average (10% of the gap), while HISS's and r²SCAN's failed it. HSE06's differences within a host missed by 0.14 eV, nearly their own mean size, its only three in oxides were about 0.4 eV too shallow, and no gate oxide or silicon nitride was checked."], "members": [{"member": "F_O–N_O", "note": "It lies on site 1 of O's 4 kinds (2 Ga and 2 Zn at a mean 1.99 Å in the crystal) and site 3 of O's 4 kinds (2 Ga and 2 Zn at a mean 2.03 Å in the crystal). +2 is never the stable charge. Its own record has further notes. It's outside the gap in r²SCAN.", "HSE06": 0.78, "DD-r²SCAN": 1.36, "HISS": 1.33, "r²SCAN": -0.16}, {"member": "F_O–W_In", "note": "It lies on site 1 of In's 2 kinds (6 O at a mean 2.19 Å in the crystal) and site 2 of O's 4 kinds (1 Ga and 3 In at a mean 2.15 Å in the crystal). Its own record has further notes.", "HSE06": 2.45, "DD-r²SCAN": 2.85, "HISS": 2.85, "r²SCAN": 1.56}], "agreement": {"margin": 0.03, "all methods": {"on_each_member's_sign": {"agree": 1, "disagree": 1}, "on_each_pair's_order": {"agree": 1, "disagree": 0}}, "DD-r²SCAN against HSE06": {"on_each_member's_sign": {"agree": 2, "disagree": 0}, "on_each_pair's_order": {"agree": 1, "disagree": 0}, "mean_difference": 0.49, "mean_absolute_difference_as_percent_of_the_mean_size": 30.3, "mean_absolute_difference_in_changes_between_members_as_percent_of_their_mean_size": 10.8}, "HISS against HSE06": {"on_each_member's_sign": {"agree": 2, "disagree": 0}, "on_each_pair's_order": {"agree": 1, "disagree": 0}, "mean_difference": 0.475, "mean_absolute_difference_as_percent_of_the_mean_size": 29.4, "mean_absolute_difference_in_changes_between_members_as_percent_of_their_mean_size": 9.0}, "r²SCAN against HSE06": {"on_each_member's_sign": {"agree": 1, "disagree": 1}, "on_each_pair's_order": {"agree": 1, "disagree": 0}, "mean_difference": -0.915, "mean_absolute_difference_as_percent_of_the_mean_size": 56.7, "mean_absolute_difference_in_changes_between_members_as_percent_of_their_mean_size": 3.0}}}, {"quantity": "the mean of the two charges' relaxation energies, in eV", "methods_and_checks": ["DFT, in supercells of 120 to 224 sites, with the screened hybrid HSE06, r²SCAN with 1/ε∞ of exact exchange (DD-r²SCAN), the middle-range hybrid HISS and plain r²SCAN. Each has its own band edges and its own curves, along the line between the two charges' minima. A small v is a vacancy. These missed their lab check: 20 in HSE06, mostly in GaN, were too large by 0.17 eV on average (53% of their mean), as an offset and not a factor, though changes within a host were good to 28%."], "members": [{"member": "F_O–N_O", "note": "It lies on site 1 of O's 4 kinds (2 Ga and 2 Zn at a mean 1.99 Å in the crystal) and site 3 of O's 4 kinds (2 Ga and 2 Zn at a mean 2.03 Å in the crystal). +2 is never the stable charge. Its own record has further notes. r²SCAN's rests on an extended curve.", "HSE06": 1.39, "DD-r²SCAN": 1.51, "HISS": 1.59, "r²SCAN": 1.17}, {"member": "F_O–W_In", "note": "It lies on site 1 of In's 2 kinds (6 O at a mean 2.19 Å in the crystal) and site 2 of O's 4 kinds (1 Ga and 3 In at a mean 2.15 Å in the crystal). Its own record has further notes. HSE06's and r²SCAN's rest on an extended curve.", "HSE06": 1.04, "DD-r²SCAN": 1.15, "HISS": 1.22, "r²SCAN": 0.9}], "agreement": {"margin": 0.03, "all methods": {"on_each_member's_sign": {"agree": 2, "disagree": 0}, "on_each_pair's_order": {"agree": 1, "disagree": 0}}, "DD-r²SCAN against HSE06": {"on_each_member's_sign": {"agree": 2, "disagree": 0}, "on_each_pair's_order": {"agree": 1, "disagree": 0}, "mean_difference": 0.115, "mean_absolute_difference_as_percent_of_the_mean_size": 9.5, "mean_absolute_difference_in_changes_between_members_as_percent_of_their_mean_size": 2.9}, "HISS against HSE06": {"on_each_member's_sign": {"agree": 2, "disagree": 0}, "on_each_pair's_order": {"agree": 1, "disagree": 0}, "mean_absolute_difference_as_percent_of_the_mean_size": 15.6, "mean_absolute_difference_in_changes_between_members_as_percent_of_their_mean_size": 5.7}, "r²SCAN against HSE06": {"on_each_member's_sign": {"agree": 2, "disagree": 0}, "on_each_pair's_order": {"agree": 1, "disagree": 0}, "mean_difference": -0.18, "mean_absolute_difference_as_percent_of_the_mean_size": 14.8, "mean_absolute_difference_in_changes_between_members_as_percent_of_their_mean_size": 22.9}}}, {"quantity": "the classical barrier to capturing an electron, in eV, where the level is in the gap and the curves give one under 2.5", "methods_and_checks": ["DFT, in supercells of 120 to 224 sites, with the screened hybrid HSE06, r²SCAN with 1/ε∞ of exact exchange (DD-r²SCAN), the middle-range hybrid HISS and plain r²SCAN. Each has its own band edges and its own curves, along the line between the two charges' minima. A small v is a vacancy. These missed their lab check: half of 16 in HSE06 were 0.12 to 2.3 eV where the measured activation energy is under 0.09, so a high one doesn't show that the real capture is slow."], "members": [{"member": "F_O–N_O", "note": "It lies on site 1 of O's 4 kinds (2 Ga and 2 Zn at a mean 1.99 Å in the crystal) and site 3 of O's 4 kinds (2 Ga and 2 Zn at a mean 2.03 Å in the crystal). +2 is never the stable charge. Its own record has further notes. DD-r²SCAN's rests on an extended curve."}, {"member": "F_O–W_In", "note": "It lies on site 1 of In's 2 kinds (6 O at a mean 2.19 Å in the crystal) and site 2 of O's 4 kinds (1 Ga and 3 In at a mean 2.15 Å in the crystal). Its own record has further notes. HSE06's, DD-r²SCAN's and r²SCAN's rest on an extended curve.", "HSE06": 0.06, "DD-r²SCAN": 0.0, "HISS": 0.0}]}, {"quantity": "the classical barrier to capturing a hole, in eV, where the level is in the gap and the curves give one under 2.5", "methods_and_checks": ["DFT, in supercells of 120 to 224 sites, with the screened hybrid HSE06, r²SCAN with 1/ε∞ of exact exchange (DD-r²SCAN), the middle-range hybrid HISS and plain r²SCAN. Each has its own band edges and its own curves, along the line between the two charges' minima. A small v is a vacancy. These missed their lab check: half of 16 in HSE06 were 0.12 to 2.3 eV where the measured activation energy is under 0.09, so a high one doesn't show that the real capture is slow."], "members": [{"member": "F_O–N_O", "note": "It lies on site 1 of O's 4 kinds (2 Ga and 2 Zn at a mean 1.99 Å in the crystal) and site 3 of O's 4 kinds (2 Ga and 2 Zn at a mean 2.03 Å in the crystal). +2 is never the stable charge. Its own record has further notes.", "HSE06": 0.07, "DD-r²SCAN": 0.0, "HISS": 0.01}, {"member": "F_O–W_In", "note": "It lies on site 1 of In's 2 kinds (6 O at a mean 2.19 Å in the crystal) and site 2 of O's 4 kinds (1 Ga and 3 In at a mean 2.15 Å in the crystal). Its own record has further notes."}]}]}